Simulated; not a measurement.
{"formula": "CaAu2GeS4", "space_group": "I222", "property": "infrared spectrum", "method": {"name": "r²SCAN+rVV10, from the harmonic vibrations at Γ and the Born charges, with the response to a field in r²SCAN", "program": "dft", "known_error": "In our tests of r²SCAN on 200 measured infrared and Raman lines of 41 crystals, half of the frequencies were within 1.6% and nine in ten within 7%, soft ones worst, but no intensity was compared with a measurement."}, "notes": ["By symmetry, the optical modes are 4A, seen in Raman spectra alone; and 6B1 + 5B2 + 6B3, seen in both Raman and infrared spectra.", "Only a few kinds of bond are examined in naming a mode's motion, so it may also stretch others.", "The lines are at their harmonic, transverse frequencies. Stability away from Γ wasn't calculated. Intensities are areas, averaged over directions and for a mole of the formula as it's written. A relative one has the largest as 100, and is null where symmetry forbids the line. Brackets give the direction of the field that is absorbed. Only the main shares of the kinetic energy are given.", "The values leave out spin–orbit coupling.", "The remaining notes are on the crystal's structure and ground state.", "The gap in r²SCAN+rVV10 is typically 20 to 30% too narrow, by our tests."], "caution": "Some of these results are doubtful; see the notes after them.", "values": {"infrared_active_lines": 17, "strongest_line_cm-1": 268, "its_intensity_km_per_mol": 528, "total_intensity_km_per_mol": 1687, "highest_polar_longitudinal_frequency_cm-1": 390, "lines": [{"frequency_cm-1": 34, "symmetry": "B1 (∥ c)", "relative_intensity": 10, "raman_active": true, "kinetic_energy": "Ca 66%, S 25%"}, {"frequency_cm-1": 46, "symmetry": "B3 (∥ a)", "relative_intensity": 5, "raman_active": true, "kinetic_energy": "Au 55%, Ca 26%, S 18%"}, {"frequency_cm-1": 65, "symmetry": "B3 (∥ a)", "relative_intensity": 3, "raman_active": true, "kinetic_energy": "Au 47%, Ca 41%"}, {"frequency_cm-1": 73, "symmetry": "A", "relative_intensity": null, "raman_active": true, "kinetic_energy": "Au 100%"}, {"frequency_cm-1": 76, "symmetry": "B1 (∥ c)", "relative_intensity": 0, "raman_active": true, "kinetic_energy": "Au 74%"}, {"frequency_cm-1": 88, "symmetry": "B2 (∥ b)", "relative_intensity": 0, "raman_active": true, "kinetic_energy": "Au 38%, S 27%, Ge 22%"}, {"frequency_cm-1": 90, "symmetry": "B1 (∥ c)", "relative_intensity": 1, "raman_active": true, "kinetic_energy": "Au 37%, Ge 37%, S 23%"}, {"frequency_cm-1": 152, "symmetry": "B3 (∥ a)", "relative_intensity": 0, "raman_active": true, "kinetic_energy": "Ge 58%, S 23%, Au 18%"}, {"frequency_cm-1": 185, "symmetry": "B2 (∥ b)", "relative_intensity": 0, "raman_active": true, "kinetic_energy": "S 40%, Ge 31%, Ca 29%"}, {"frequency_cm-1": 211, "symmetry": "B3 (∥ a)", "relative_intensity": 20, "raman_active": true, "kinetic_energy": "S 72%, Ca 26%"}, {"frequency_cm-1": 215, "symmetry": "B1 (∥ c)", "relative_intensity": 12, "raman_active": true, "kinetic_energy": "S 74%, Ca 25%"}, {"frequency_cm-1": 224, "symmetry": "A", "relative_intensity": null, "raman_active": true, "kinetic_energy": "S 100%"}, {"frequency_cm-1": 268, "symmetry": "B2 (∥ b)", "relative_intensity": 100, "raman_active": true, "kinetic_energy": "Ca 50%, S 48%"}, {"frequency_cm-1": 316, "symmetry": "B2 (∥ b)", "relative_intensity": 5, "raman_active": true, "kinetic_energy": "S 96%", "motion": "stretches Au–S"}, {"frequency_cm-1": 319, "symmetry": "A", "relative_intensity": null, "raman_active": true, "kinetic_energy": "S 100%", "motion": "stretches Au–S"}, {"frequency_cm-1": 326, "symmetry": "B3 (∥ a)", "relative_intensity": 39, "raman_active": true, "kinetic_energy": "S 80%, Au 17%", "motion": "stretches Au–S"}, {"frequency_cm-1": 335, "symmetry": "B1 (∥ c)", "relative_intensity": 22, "raman_active": true, "kinetic_energy": "S 78%, Au 16%", "motion": "stretches Au–S"}, {"frequency_cm-1": 337, "symmetry": "A", "relative_intensity": null, "raman_active": true, "kinetic_energy": "S 100%", "motion": "stretches Ge–S"}, {"frequency_cm-1": 361, "symmetry": "B3 (∥ a)", "relative_intensity": 60, "raman_active": true, "kinetic_energy": "S 74%, Ge 26%", "motion": "stretches Ge–S"}, {"frequency_cm-1": 370, "symmetry": "B1 (∥ c)", "relative_intensity": 22, "raman_active": true, "kinetic_energy": "S 68%, Ge 31%", "motion": "stretches Ge–S"}, {"frequency_cm-1": 381, "symmetry": "B2 (∥ b)", "relative_intensity": 19, "raman_active": true, "kinetic_energy": "S 69%, Ge 30%", "motion": "stretches Ge–S"}]}, "structure": {"cell": {"a": 6.297, "b": 6.92, "c": 8.454}, "sites": [["Ca", "2a", 0, 0, 0], ["Au", "4h", 0.5, 0.2836, 0], ["Ge", "2d", 0, 0.5, 0], ["S", "8k", 0.1973, 0.3074, 0.1552]], "relaxed_in": "r²SCAN+rVV10", "starting_structure": "a calculated one from the Alexandria database"}, "ground_state": {"method": "r²SCAN+rVV10", "program": "dft", "energy_above_hull_meV_per_atom": 59, "magnetic_order": "none"}, "notes_on_the_results": {"notes": ["The Born charges, as means over directions and each element's atoms, are 2.58 for Ca, 0.33 for Au, 2.69 for Ge and −1.48 for S. A line's dipole needn't follow from the mean Born charges, since their principal values run from 2.18 to 3.32 for Ca, from 0.03 to 0.68 for Au, from 1.78 to 3.53 for Ge and from −1.93 to −1.05 for S.", "In this method a strain lowers the structure's energy, so it is mechanically unstable, and these values are for it undistorted."]}, "run_times": {"this_property": ["r²SCAN+rVV10 finite-difference Γ-point phonons with their ground state (8 atoms, 96 k-points): 55 s on 16 vCPUs (Intel Xeon).", "r²SCAN DFPT permittivity and Born charges with their ground state (8 atoms, 96 k-points, further k-points of its own for the field's response): 37 s on 16 vCPUs (Intel Xeon).", "Together these used 25 vCPU-minutes."]}}